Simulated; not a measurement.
{"formula": "LaPtP", "space_group": "P-6m2", "property": "relaxed structure and formation energy", "method": {"name": "r²SCAN", "program": "our DFT code", "known_error": "On compounds other than oxides and halides in our tests, it missed measured formation enthalpies by 0.06 eV per atom and volumes by 1.6% on average. Its competing phases and elements may have used any of our builds. Put on one zero, their energies agreed within 0.13 meV per atom in nine of ten, but about one magnetic run in fifty ended in another state."}, "notes": ["A learned potential took the relaxation's first steps, and DFT finished it. No distortion of lower symmetry was looked for, except any that an order of spins or orbitals brings, so the crystal may be unstable against one.", "The values with spin–orbit coupling rest on a further run, with no atom moved. All the others leave it out. In our tests on six compounds, our DFT code and VASP differed by 0.01 eV per atom on average in the coupling's effect on the formation energy.", "The hull is built from a list of measured and predicted phases of these elements, in the same method. Most of those were relaxed by a learned potential and then loosely by DFT, which in a few left the potential's cell as it was.", "In our tests the cohesive energies of 22 transition metals missed by 0.4 eV per atom on average, and a compound carries its elements' errors in proportion.", "The states at the Fermi level are averaged over about 0.1 eV.", "The formation energy is relative to double hcp La, fcc Pt and black P (measured enthalpies usually start from red P or else from white P, which lies higher)."], "values": {"formation_energy_eV_per_atom": -1.548, "energy_above_hull_meV_per_atom": 0, "cohesive_energy_eV_per_atom": 5.88, "band_gap_eV": 0.0, "states_at_fermi_level_per_eV_per_atom": 0.4, "unenhanced_sommerfeld_coefficient_mJ_per_K2_per_mol_of_atoms": 0.95, "density_g_per_cm3": 9.52, "volume_Å3_per_atom": 21.23, "magnetic_order": "none", "formation_energy_with_spin_orbit_eV_per_atom": -1.533, "band_gap_with_spin_orbit_eV": 0.0, "states_at_fermi_level_with_spin_orbit_per_eV_per_atom": 0.39, "dimensions_of_bonding": 3, "is_polar": false, "nearest_neighbours_Å": {"Pt–P": 2.44, "La–P": 3.19}, "neighbours": {"La": "6 P at 3.19 Å and 6 Pt at 3.19 Å [LaP₆ trigonal prism]", "Pt": "3 P at 2.44 Å and 6 La at 3.19 Å [PtP₃ trigonal plane]", "P": "3 Pt at 2.44 Å and 6 La at 3.19 Å"}, "lowest_mixture_of_other_formulas": [{"formula": "La3Pt4P2", "space_group": "C2/m", "share_of_atoms": 0.375, "formation_energy_eV_per_atom": -1.416, "structure_is_from": "Alexandria"}, {"formula": "La2Pt4P3", "space_group": "I-4m2", "share_of_atoms": 0.375, "formation_energy_eV_per_atom": -1.27, "structure_is_by_analogy": true}, {"formula": "LaP", "space_group": "Fm-3m", "share_of_atoms": 0.25, "formation_energy_eV_per_atom": -1.823, "structure_is_from": "the Materials Project"}], "energy_above_that_mixture_meV_per_atom": -85}, "structure": {"cell": {"a": 4.23, "c": 4.109}, "sites": [["La", "1a", 0, 0, 0], ["Pt", "1d", "1/3", "2/3", 0.5], ["P", "1f", "2/3", "1/3", 0.5]], "relaxed_in": "r²SCAN", "before_relaxation": {"source": "a calculated one from the Alexandria database", "space_group": "P-6m2", "cell": {"a": 4.243, "c": 4.101}, "sites": [["La", "1a", 0, 0, 0], ["Pt", "1d", "1/3", "2/3", 0.5], ["P", "1f", "2/3", "1/3", 0.5]]}}, "notes_on_the_results": {"notes": ["Through its 6 P, La shares faces with 2 La, edges with 6 La and 6 Pt, and corners with 12 La (La–P–La 135°) and 6 Pt. Through its 3 P, Pt shares edges with 6 La, and corners with 6 La and 6 Pt (Pt–P–Pt 120°).", "Another structure of this formula, one from the Materials Project in space group P6_3/mmc, lies 5 meV per atom below the crystal, which counts as a tie, and has nearly the same volume.", "The relaxed crystal is itself among the listed phases, one built by analogy with a form of SmPtP.", "No lower state came from starting with parallel spins."]}, "run_times": {"relaxation_and_ground_state": ["The learned potential PET-MAD, first guess at the structure, which DFT may not use (3 atoms): 11 s on 4 vCPUs (Intel Xeon).", "Our DFT code, r²SCAN single point, 4 runs (3 atoms): from 5 s (6×6×6 k-mesh, spin-polarised) to 6 s (9×9×9 k-mesh, spin-polarised, light settings) on 4 vCPUs (AMD EPYC), summing to 22 s.", "Our DFT code, r²SCAN relaxation (3 atoms, 9×9×9 k-mesh, 5 steps): 12 s on 4 vCPUs (AMD EPYC).", "Our DFT code, r²SCAN relaxation (3 atoms, 16×16×16 k-mesh, 5 steps): 11 s on 16 vCPUs (Intel Xeon).", "Our DFT code, r²SCAN single point with band energies (3 atoms, 810 k-points, bands at 278 k-points): 11 s on 4 vCPUs (AMD EPYC).", "Our DFT code, r²SCAN single point with density of states (3 atoms, 14×14×14 k-mesh): 12 s on 4 vCPUs (AMD EPYC).", "Our DFT code, r²SCAN+SOC single point with density of states (3 atoms, 14×14×14 k-mesh): 13 s on 16 vCPUs (AMD EPYC).", "Together these used 11 vCPU-minutes."]}}